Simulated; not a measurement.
{"formula": "Ag2HgSeBr2", "space_group": "Cmc2_1", "property": "orbital make-up of the electronic states", "method": {"name": "r²SCAN+rVV10, with Löwdin's projections of the states", "program": "our DFT code", "known_error": "In our tests on 61 crystals, our DFT code and VASP agreed within 0.05 eV on a centre and 1 point on a share nine times in ten, but another choice of orbitals often changes a share by 10 to 60% of itself, and typically moves a centre by 0.1 eV, or by 0.3 for an early metal's d and 0.7 for a metal's p."}, "notes": ["Our DFT code projects the states on free atoms' orbitals, made orthogonal by Löwdin's method, and our own script averages over energy, so counts and shares are approximate.", "A shell's centre is the mean energy of the middle 80% of its filled states, over all its element's atoms, and its marks are the means around their 10% and 90% points. Its count includes its share of the bonds, so a formally empty shell has one too.", "Energies are from the valence-band top, and states are counted down to −12 eV, or −17 for Hg 5d, Se 4p and Br 4p. A shell may have gaps between its marks, so its centre is a mean and needn't be a level. Weight in a distant band can pull a mark far out, and the centre too.", "The shares of the highest filled and the lowest empty state are means over any states that are degenerate with them. Those within 0.3 eV can differ, since a flatter band nearby can outweigh that state.", "These states are calculated without spin–orbit coupling, which would split Br 4p, Hg 5d and Se 4p.", "The remaining notes are on the crystal's structure and ground state.", "r²SCAN+rVV10 puts Cu's and Ag's filled d levels too high, so such a compound's gap is typically 1 to 2 eV too narrow, and can close."], "caution": "Some of these results are doubtful; see the notes after them.", "structure": {"cell": {"a": 15.195, "b": 6.411, "c": 6.526}, "sites": [["Ag", "8b", 0.1645, 0.1169, 0], ["Hg", "4a", 0, 0.4866, 0.3747], ["Se", "4a", 0, 0.2039, 0.1109], ["Br", "8b", 0.1694, 0.2931, 0.612]], "relaxed_in": "r²SCAN+rVV10", "starting_structure": "a calculated one, made by putting other elements into a structure from the Materials Project or the Crystallography Open Database and relaxing it with the learned potential PET-OMat"}, "values": {"filled_shells": {"Ag 4d": {"electrons_per_atom": 9.9, "centre_eV": -2.66, "lower_mark_eV": -3.9, "upper_mark_eV": -1.1}, "Hg 5d": {"electrons_per_atom": 9.9, "centre_eV": -6.78, "lower_mark_eV": -7.5, "upper_mark_eV": -5.9}, "Se 4p": {"electrons_per_atom": 4.7, "centre_eV": -2.85, "lower_mark_eV": null, "upper_mark_eV": -0.6}, "Br 4p": {"electrons_per_atom": 5.6, "centre_eV": -2.62, "lower_mark_eV": -4.3, "upper_mark_eV": -0.7}}, "shares_within_0.3_eV_of_the_valence_band_top_percent": {"Br 4p": 37, "Ag 4d": 35, "Se 4p": 24, "Hg 5d": 1, "the rest": 3}, "shares_within_0.3_eV_of_the_conduction_band_bottom_percent": {"Se 4p": 23, "Br 4p": 6, "Hg 5d": 4, "Ag 4d": 1, "the rest": 66}, "shares_of_the_highest_filled_state_percent": {"Br 4p": 38, "Ag 4d": 34, "Se 4p": 24, "Hg 5d": 1, "the rest": 3}, "shares_of_the_lowest_empty_state_percent": {"Se 4p": 22, "Hg 5d": 5, "Br 4p": 4, "Ag 4d": 1, "the rest": 68}}, "ground_state": {"method": "r²SCAN+rVV10", "program": "our DFT code", "energy_above_hull_meV_per_atom": 24, "magnetic_order": "none"}, "notes_on_the_results": {"notes": ["Part of Se 4p lies far down, among the s bands, which pull its lower mark down to −6.0 eV, so that isn't given as a value.", "The rest of the states lies in shells that aren't named, such as most elements' outer s, or in no orbital, as between the atoms. At the conduction-band bottom it is so large that the named shells are a poor description. Most metals' empty p shells aren't projected on, so their neighbours' counts and shares take in part of that weight.", "The remaining notes are on the crystal's structure and ground state.", "The crystal's relaxation moved far from the starting structure."]}, "run_times": {"this_property": ["Our DFT code, r²SCAN+rVV10 single point with density of states (12 atoms, 100 k-points, 900-point k-mesh for the density of states): 2.3 min on 16 vCPUs (Intel Xeon)."]}}